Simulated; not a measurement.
{"formula": "Mo3Cr2MnB4", "space_group": "Amm2", "property": "electric field gradients and quadrupole couplings", "method": {"name": "r²SCAN", "program": "dft", "known_error": "In our tests on 74 crystals, none a known magnet or with a U, 83 quadrupole couplings lay typically 10% from the measured ones, but small ones can be far off, and in four salts with nearly degenerate d orbitals Fe's Mössbauer splittings were mostly 1.6 to 3 times too large."}, "notes": ["The gradients are for atoms at rest. Vzz is the tensor's principal value of largest size. A coupling is the size of eQVzz/h, for the isotope's tabulated quadrupole moment Q (Stone, IAEA, INDC(NDS)-0833, 2021). A site's number counts its element's sites in the structure's order.", "The gradients are those of the magnetic state, whose order, uneven filling of the orbitals or slight distortion can give a site a gradient or an asymmetry that the structure's symmetry forbids. Where it makes a site's atoms differ, the largest is given. An NQR line leaves out the hyperfine field of that order, which would split it.", "The remaining notes are on the crystal's structure and ground state.", "r²SCAN puts the magnetic metals Cr, Fe and Co too low in energy beside many of their compounds, so one that has been made can seem unstable, most of all where that element is among its competing phases.", "r²SCAN can give a metal moments that are too large, or that the real one lacks, and can choose the wrong order."], "caution": "Some of these results are doubtful; see the notes after them.", "values": {"sites": {"Mo1": {"Vzz_1e21_V_per_m2": 3.11, "asymmetry": 0.41, "isotope": "95Mo", "quadrupole_coupling_size_MHz": 1.66, "highest_NQR_line_MHz": 0.482}, "Mo2": {"Vzz_1e21_V_per_m2": -2.82, "asymmetry": 0.36, "isotope": "95Mo", "quadrupole_coupling_size_MHz": 1.5, "highest_NQR_line_MHz": 0.439}, "Cr": {"Vzz_1e21_V_per_m2": 1.53, "asymmetry": 0.9, "isotope": "53Cr", "quadrupole_coupling_size_MHz": 5.54, "highest_NQR_line_MHz": 3.12}, "Mn": {"Vzz_1e21_V_per_m2": 0.83, "asymmetry": 0.94, "isotope": "55Mn", "quadrupole_coupling_size_MHz": 6.63, "highest_NQR_line_MHz": 1.77}, "B1": {"Vzz_1e21_V_per_m2": 0.17, "asymmetry": 0.05, "Vzz_axis": "along c (towards a neighbouring B)", "isotope": "11B", "quadrupole_coupling_size_MHz": 0.168, "highest_NQR_line_MHz": 0.084}, "B2": {"Vzz_1e21_V_per_m2": -0.4, "asymmetry": 0.6, "Vzz_axis": "along b", "isotope": "11B", "quadrupole_coupling_size_MHz": 0.395, "highest_NQR_line_MHz": 0.209}, "B3": {"Vzz_1e21_V_per_m2": -0.27, "asymmetry": 0.6, "Vzz_axis": "at 47° to its shortest bond (to B)", "isotope": "11B", "quadrupole_coupling_size_MHz": 0.268, "highest_NQR_line_MHz": 0.142}}}, "structure": {"cell": {"a": 3.097, "b": 8.17, "c": 8.089}, "sites": [["Mo", "2a", 0, 0, 0], ["Mo", "4d", 0, 0.1778, 0.3254], ["Cr", "4e", 0.5, 0.2487, 0.5749], ["Mn", "2a", 0, 0, 0.6487], ["B", "2b", 0.5, 0, 0.2115], ["B", "2b", 0.5, 0, 0.4461], ["B", "4e", 0.5, 0.1124, 0.8188]], "relaxed_in": "r²SCAN", "starting_structure": "a calculated one, made by putting other elements into a structure from the Materials Project or the Crystallography Open Database and relaxing it with the learned potential PET-OMat"}, "ground_state": {"method": "r²SCAN", "program": "dft", "energy_above_hull_meV_per_atom": 59, "magnetic_order": "antiferromagnetic"}, "notes_on_the_results": {"notes": ["By Löwdin's projections, B1's p orbital along the axis of Vzz holds 0.85 electrons, and the two across it 0.91 each on average; B2's p orbital along the axis of Vzz holds 0.96 electrons, and the two across it 0.88 each on average; B3's p orbital along the axis of Vzz holds 0.93 electrons, and the two across it 0.90 each on average. These counts move charge from anions to cations, so they compare only between sites with like neighbours, and to about 0.03 electron. In our tests an imbalance of under 0.2 electron followed the gradient poorly.", "At Mo1, Mo2, Cr and Mn, a coarser mesh of k-points may change the gradient by up to a quarter, or by 0.04 × 10²¹ V/m² where it is small.", "Where the asymmetry is near 1, Vzz's sign and axis say little."]}, "run_times": {"this_property": ["r²SCAN single point with electric field gradients, 2 runs (20 atoms, spin-polarised): 71 s (450 k-points) and 1.7 min (936 k-points) on 16 vCPUs (AMD EPYC).", "r²SCAN single point (20 atoms, 396 k-points, spin-polarised): 78 s on 16 vCPUs (AMD EPYC).", "Together these used 67 vCPU-minutes."]}}